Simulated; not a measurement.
{"formula": "CdGeN2", "space_group": "I-42d", "property": "point defect", "of": {"defect": "Al on Ge's site"}, "method": {"name": "r²SCAN supercell at one k-point, searched from several starting structures in PBEsol, relaxed in VASP, given its energies by single points in our DFT code, corrected for its size, and set against HSE06's band edges", "program": "VASP 6.6.1 for the supercells' structures, with our DFT code for their energies, our DFT code for the band edges and the permittivity, and pydefect 0.10.1 for the correction", "known_error": "Twenty-four acceptors' levels were 0.26 eV from measured ones on average, and mostly too deep, and localised holes were up to 0.8 eV too deep; formation energies were 0.5 eV off for Schottky and Frenkel pairs, nearly all in halides, and a like calculation of neutral oxygen vacancies was 0.8 eV off. All those tests but the oxygen vacancies' had VASP's energies for the supercells, and not our DFT code's. The cells weren't relaxed again in our DFT code, which would usually change the energies only slightly."}, "notes": ["Charges from +1 to −1 were calculated, in a supercell of 64 atoms whose images lie 9.8 Å apart. There, at one mean-value k-point, away from Γ, VASP relaxed eight defect structures with PBEsol, and then, with r²SCAN, the best at each charge that the defect held. A relaxation stops, often at its first step in the second functional, once it is predicted to gain under 4 meV more in the first or 8 meV in the second, and that gain is counted. One that runs out of steps may have up to 50 meV left. The size correction (after Kumagai and Oba) uses a static permittivity of 11.3 to 12.5 by axis.", "Only the nearest neighbours are listed, so longer bonds may be left out.", "The remaining notes are on the crystal's structure and ground state.", "The gap in r²SCAN is typically 20 to 30% too narrow, by our tests."], "caution": "Some of these results are doubtful; see the notes after them.", "values": {"host_band_gap_eV": 2.02, "stable_charges": [0, -1], "further_charges_may_be_stable": true, "transition_levels": [{"charges": "0/-1", "above_valence_band_eV": 0.4, "below_conduction_band_eV": 1.62}], "formation_energy_with_fermi_level_at_valence_band_top_eV": {"0": 2.52, "-1": 2.92}, "formation_energy_with_fermi_level_in_mid_gap_eV": 1.91, "growth_for_these_energies": {"chemical_potentials_from_elements_at_0_K_eV": {"Al": -3.26, "Ge": -0.38}, "in_equilibrium_with": ["elemental Cd", "solid Ge₃N₄ from the Materials Project", "solid AlN from the Materials Project"]}, "unpaired_electrons": {"0": 1, "-1": 0}}, "structure": {"cell": {"a": 4.92, "c": 8.624}, "sites": [["Cd", "4a", 0, 0, 0], ["Ge", "4b", 0, 0, 0.5], ["N", "8d", 0.3186, 0.25, 0.125]], "relaxed_in": "r²SCAN", "starting_structure": "a calculated one from the Materials Project"}, "ground_state": {"method": "r²SCAN", "program": "our DFT code", "energy_above_hull_meV_per_atom": 10, "magnetic_order": "none"}, "notes_on_the_results": {"notes": ["Aligned by the mean electrostatic potential, HSE06's valence-band top lies 0.55 eV below r²SCAN's, and its conduction-band bottom 0.21 eV above r²SCAN's, whose gap is 1.27 eV with the supercell's settings. Unless it is said below, a deep level stays put while those edges move, so its depth changes by that edge's shift.", "The formation energies and levels are from single points in our DFT code with r²SCAN, at the same k-point, on the structures that VASP relaxed: the perfect cell's and the defect's at charges of 0 and −1, and also as the trapped hole distorts it. The elements' energies are our DFT code's too, as the chemical potentials are. The structures, the spins, the orbitals that decide which states count and the relaxation that follows a capture are VASP's. So are r²SCAN's own gap and band edges above. Any other structure's energy is VASP's, plus the two codes' difference at the nearest of those charges.", "At the level (0/−1) the hole is localised on a single N (one with 1 Al, 2 Cd and 1 Ge neighbours), though it is at the point of spreading. Its energy is taken from the orbital that it empties, in the distorted cell with that orbital filled, since r²SCAN would spread it out, and moves with the valence-band top from r²SCAN to HSE06. In our tests holes that spread this far over their neighbours came out 0.2 to 0.3 eV too deep in a cell of the usual size. It isn't known whether the defect can turn positive, since no starting structure put a second hole into the first one's distortion.", "At a charge of −1, it has 4 N at 1.86 Å, where Ge had 4 N at 1.86 Å. At a charge of 0 the defect has the localised hole. 42% of its orbital is on one N, with 7% on one Cd nearby. The N's bond to Ge, of 1.84 Å, lengthens by 0.04 Å, its bond to Al, of 1.86 Å, lengthens by 0.06 Å, and its 2 bonds to Cd, of 2.23 Å, lengthen by between 0.05 and 0.16 Å.", "By these energies the crystal can't form from N₂ at 1000 K and 1 bar (−1.03 eV for N), so the growth that needs the least of that gas is taken, whether or not it is the best.", "The following capture's numbers are only for information, and aren't settled, since the carrier is loosely trapped, and in GaN such a one's emission came out 0.8 eV too low. At a charge of 0 the defect can capture an electron from the conduction-band bottom, which frees 1.63 eV. The atoms then move, by 1.9 amu^½ Å in mass-weighted distance, and give 0.53 eV to phonons, so the emission peaks at 1.09 eV. Of that relaxation, 0.15 eV is the correction for the cell's size, mostly for the ions' polarisation beyond it. The motion and its forces are only those within the cell. By the forces that set off that motion, the phonons' mean energy is 58 meV, and so the Huang–Rhys factor is 9.1. That makes the band 0.41 eV wide at half its height in the cold, and 0.46 eV at 300 K. The two states' parabolas cross 0.56 eV up, which is the classical barrier to capture without light. Any error in HSE06's gap passes into these energies.", "The remaining notes are on the crystal's structure and ground state.", "The crystal lies 10 meV per atom above another structure of this formula, one from the Materials Project in space group Pna2_1."]}, "run_times": {"this_property": ["Our DFT code, r²SCAN single point (8 atoms, 5×5×5 k-mesh): 8 s on 4 vCPUs (AMD EPYC).", "Our DFT code, HSE06 single point with band energies (8 atoms, 128 k-points, bands at 1 k-point): 18 s on 16 vCPUs (AMD EPYC).", "Our DFT code, r²SCAN single point with band energies (8 atoms, 6×6×6 k-mesh, bands at 4 k-points): 10 s on 4 vCPUs (AMD EPYC).", "Our DFT code, r²SCAN DFPT Γ-point phonons, permittivity and Born charges with their ground state (8 atoms, 200 k-points, 600-point k-mesh for the density and further k-points of its own for the field's response): 42 s on 16 vCPUs (AMD EPYC).", "pydefect, finite-size charge corrections, 12 runs: 2 to 3 s each on 4 vCPUs (AMD EPYC), summing to 30 s.", "Our DFT code, r²SCAN single point, 4 runs (64 atoms, 1 k-point): from 28 s (charged cell) to 74 s (spin-polarised) on 4 vCPUs (Intel Xeon), summing to 3.0 min.", "Our DFT code, r²SCAN single point with band energies (8 atoms, 6×6×6 k-mesh, bands at 18 k-points): 29 s on 4 vCPUs (Intel Xeon).", "Its runs, timed or not, include those on the perfect crystal, and any on an element, but not those behind its hull of competing phases."]}}